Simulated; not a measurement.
{"formula": "Rb6CaI8", "space_group": "R-3", "property": "spin–orbit splittings at the band edges", "method": {"name": "r²SCAN with spin–orbit coupling", "program": "dft", "known_error": "In our tests on 11 semiconductors with no atom heavier than tellurium, r²SCAN's split-off energies were typically 5% under the measured ones (in Carrier and Wei, arXiv:cond-mat/0403409), while its gaps are usually too narrow, and its spin splittings have had only one test against measurement (Sakano et al., arXiv:1205.3005)."}, "notes": ["The bands, and so the gap, were made self-consistent with spin–orbit coupling, with no atom moved.", "The crystal has an inversion, which with time reversal keeps every level twofold, so no band's spins are split.", "The remaining notes are on the crystal's structure and ground state.", "The gap of a halide in r²SCAN+rVV10 is typically 25 to 35% too narrow, by our tests.", "With spin–orbit coupling a gap in r²SCAN+rVV10 is usually too narrow, so it needn't be nearer the real one than the gap without."], "values": {"r²SCAN_gap_without_the_coupling_eV": 4.37, "r²SCAN_gap_with_the_coupling_eV": 4.08, "valence_top_at": "Γ", "conduction_bottom_at": "Γ", "valence_spin_splitting_meV": 0, "valence_spin_splitting_coefficient_α_eV_Å": 0, "conduction_spin_splitting_meV": 0, "conduction_spin_splitting_coefficient_α_eV_Å": 0}, "structure": {"cell": {"a": 10.614, "c": 21.148}, "sites": [["Rb", "18f", 0.0157, 0.4044, 0.9207], ["Ca", "3a", 0, 0, 0], ["I", "6c", 0, 0, 0.3425], ["I", "18f", 0.008, 0.2475, 0.0849]], "relaxed_in": "r²SCAN+rVV10", "starting_structure": "a calculated one from the Alexandria database"}, "ground_state": {"method": "r²SCAN+rVV10", "program": "dft", "energy_above_hull_meV_per_atom": 24, "magnetic_order": "none"}, "notes_on_the_results": {"notes": ["Without the coupling, neither edge is a threefold level that lies clear of the other bands, so no split-off energy is given."]}, "run_times": {"this_property": ["r²SCAN single point, 2 runs (15 atoms): 18 s (3×3×3 k-mesh) and 32 s (4×4×4 k-mesh) on 4 vCPUs (Intel Xeon).", "r²SCAN single point with band energies, 2 runs (15 atoms, 3×3×3 k-mesh): 8 s (bands at 29 k-points) and 9 s (bands at 18 k-points) on 16 vCPUs (AMD EPYC).", "r²SCAN+SOC single point with band energies (15 atoms, 3×3×3 k-mesh, with a search for the band edges over many further k-points): 13 s on 16 vCPUs (AMD EPYC).", "Together these used 11 vCPU-minutes."]}}